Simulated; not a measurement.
{"formula": "Li3NbO4", "space_group": "P2/c", "property": "point defect", "of": {"defect": "interstitial H"}, "method": {"name": "r²SCAN supercell at one k-point, searched from several starting structures in PBEsol, corrected for its size, and set against HSE06's band edges", "program": "VASP 6.6.1, with our DFT code for the band edges and the permittivity, and pydefect 0.10.1 for the correction", "known_error": "Hydrogen's levels were 0.07 eV from measured ones on average in eight semiconductors, though in wide gaps it came out deep where a shallow state is also seen; formation energies were 0.5 eV off for Schottky and Frenkel pairs, nearly all in halides, and a like calculation of neutral oxygen vacancies was 0.8 eV off."}, "notes": ["Charges from +1 to −1 were calculated, in a supercell of 96 atoms whose images lie 9.8 Å apart. There, at one mean-value k-point, away from Γ, VASP relaxed twelve defect structures with PBEsol, and then, with r²SCAN, the best at each charge that the defect held. A relaxation stops, often at its first step in the second functional, once it is predicted to gain under 4 meV more in the first or 8 meV in the second, and that gain is counted. One that runs out of steps may have up to 50 meV left. The size correction (after Kumagai and Oba) uses a static permittivity of 15 to 29 by axis.", "Only its likeliest places were calculated, so a lower one may have been missed. Only the nearest neighbours are listed, so longer bonds may be left out. In such a compound of Nb, HSE06's gap may be too wide as well as too narrow, and the levels' depths err with it. The edges' error also passes into the formation energies of charged states, and of those with a shallow or localised carrier.", "The remaining notes are on the crystal's structure and ground state.", "In a wide-gap oxide of Ti, V, Nb, Ta, Mo or W, the gap in r²SCAN is typically 0 to 15% below the measured edge of absorption, by our tests."], "values": {"host_band_gap_eV": 5.48, "stable_charges": [1, -1], "further_charges_may_be_stable": true, "transition_levels": [{"charges": "+1/-1", "above_valence_band_eV": 4.59, "below_conduction_band_eV": 0.89}], "formation_energy_with_fermi_level_at_valence_band_top_eV": {"+1": -2.19, "0": 2.45, "-1": 6.99}, "formation_energy_with_fermi_level_in_mid_gap_eV": 0.55, "growth_for_these_energies": {"favours_the_defect": "most", "chemical_potentials_from_elements_at_0_K_eV": {"H": -0.71}, "in_equilibrium_with": ["H₂ gas at 1000 K and 1 bar"]}, "capture_of_a_carrier": {"charge_before": -1, "captures": "hole", "zero_phonon_line_eV": 4.54, "relaxation_energy_eV": 2.69, "mean_phonon_energy_meV": 68, "huang_rhys_factor": 39.5, "classical_barrier_to_nonradiative_capture_eV": 0.32, "emission_peak_if_radiative_eV": 1.85, "emission_width_at_300_K_eV": 1.08}}, "structure": {"cell": {"a": 5.11, "b": 6.009, "c": 5.109, "beta": 108.78}, "sites": [["Li", "2e", 0, 0.0884, 0.25], ["Li", "2e", 0, 0.6283, 0.25], ["Li", "2f", 0.5, 0.8713, 0.25], ["Nb", "2f", 0.5, 0.3416, 0.25], ["O", "4g", 0.257, 0.136, 0.0172], ["O", "4g", 0.2749, 0.3901, 0.4976]], "relaxed_in": "r²SCAN", "starting_structure": "a calculated one from the Open Quantum Materials Database"}, "ground_state": {"method": "r²SCAN", "program": "our DFT code", "energy_above_hull_meV_per_atom": 6, "magnetic_order": "none"}, "notes_on_the_results": {"notes": ["Aligned by the mean electrostatic potential, HSE06's valence-band top lies 0.76 eV below r²SCAN's, and its conduction-band bottom 0.40 eV above r²SCAN's, whose gap is 4.32 eV with the supercell's settings. Unless it is said below, a deep level stays put while those edges move, so its depth changes by that edge's shift.", "The level (+1/−1) takes more than one electron at once, but there the charge 0 lies 0.05 eV higher, so near that a negative U isn't shown.", "At a charge of +1, it has 1 O at 0.98 Å. At a charge of −1, it has 1 Nb at 1.73 Å, 3 Li at 1.89 to 1.98 Å and 3 O at 1.98 to 2.09 Å.", "At a charge of −1 the defect can capture a hole from the valence-band top, which frees 4.54 eV. The atoms then move, by 4.2 amu^½ Å in mass-weighted distance, and give 2.69 eV to phonons, so the emission peaks at 1.85 eV. Of that relaxation, 0.42 eV is the correction for the cell's size, mostly for the ions' polarisation beyond it. The motion and its forces are only those within the cell. By the forces that set off that motion, the phonons' mean energy is 68 meV, and so the Huang–Rhys factor is 39. That makes the band 1.01 eV wide at half its height in the cold, and 1.08 eV at 300 K. The two states' parabolas cross 0.32 eV up, which is the classical barrier to capture without light. Any error in HSE06's gap passes into these energies. This capture is at the level (0/−1), 4.54 eV above the valence-band top and 0.94 eV below the conduction-band bottom. That isn't among the levels above, since the state at a charge of 0 misses being stable by 0.05 eV where it comes nearest. In that state, with one unpaired electron and 76% of the atoms' spin on two Nb, it has 1 O at 0.97 Å. Stiff modes rule the phonons' mean energy, so the Huang–Rhys factor is a lower bound. The hole is taken from its band's edge, though by this method it first traps itself in this crystal, by 0.72 eV, which would lower the zero-phonon line by as much. In our tests in GaN, this method's emission peaks were 0.15 to 0.9 eV too low.", "H₂ is taken as no richer than at 1000 K and 1 bar, and all else is at 0 K. Steam and hydrogen's other gaseous compounds are counted only as solids at 0 K, so in a crystal that hydrogen reduces easily the true formation energy is higher. With the Fermi level less than 2.19 eV above the valence-band top its energy is below zero, so it would form until it had pushed the Fermi level back.", "The remaining notes are on the crystal's structure and ground state.", "The crystal lies 6 meV per atom above another structure of this formula, a measured one (COD 2009724) in space group I-43m."]}, "run_times": {"this_property": ["Our DFT code, r²SCAN single point (16 atoms, 60 k-points): 5 s on 4 vCPUs (Intel Xeon).", "Our DFT code, HSE06 single point with band energies (16 atoms, 45 k-points, bands at 6 k-points): 29 s on 16 vCPUs (AMD EPYC).", "Our DFT code, r²SCAN single point with band energies (16 atoms, 144 k-points, bands at 4 k-points): 9 s on 4 vCPUs (Intel Xeon).", "Our DFT code, r²SCAN DFPT Γ-point phonons, permittivity and Born charges with their ground state (16 atoms, 60 k-points, further k-points of its own for the field's response): 24 s on 16 vCPUs (AMD EPYC).", "pydefect, finite-size charge corrections, 13 runs: 2 to 4 s each on 4 vCPUs, summing to 37 s.", "Its runs, timed or not, include those on the perfect crystal, and any on an element, but not those behind its hull of competing phases."]}}